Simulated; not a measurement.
{"formula": "LiScC", "space_group": "F-43m", "property": "band gap", "method": {"name": "HSE06, without phonons or spin–orbit coupling, but for the values that name the coupling", "program": "dft", "known_error": "In our tests on 150 semiconductors to which it gave 1 to 4 eV, HSE06 missed the measured gap by 0.3 eV on average, and was up to about 1 eV too narrow in ionic ones."}, "values": {"band_gap_eV": 1.71, "gap_type": "direct", "valence_top_at": "X", "conduction_bottom_at": "X", "least_direct_gap_eV": 1.71, "band_gap_with_spin_orbit_eV": 1.7}, "structure": {"cell": {"a": 5.307}, "sites": [["Li", "4a", 0, 0, 0], ["Sc", "4b", 0.5, 0.5, 0.5], ["C", "4c", 0.25, 0.25, 0.25]], "relaxed_in": "r²SCAN", "starting_structure": "a calculated one from the Alexandria database"}, "ground_state": {"method": "r²SCAN", "program": "dft", "energy_above_hull_meV_per_atom": 27, "band_gap_eV": 1.27, "magnetic_order": "none"}, "notes_on_the_results": {"notes": ["The gap with spin–orbit coupling is HSE06's, less the 0.01 eV that the coupling takes from the gap in r²SCAN on this structure."]}, "run_times": {"this_property": ["HSE06 single point with band energies, 2 runs (3 atoms, 7×7×7 k-mesh): 4 s (bands at 2 k-points) and 8 s (bands at 1 k-point) on 16 vCPUs.", "r²SCAN+SOC single point with band energies (3 atoms, 6×6×6 k-mesh, with a search for the band edges over many further k-points): 8 s on 4 vCPUs (Intel Xeon).", "Together these used 3.7 vCPU-minutes.", "Of these, the runs added for a study of the band edges with spin–orbit coupling (methods run: r²SCAN+SOC) used 32 vCPU-seconds.", "A calculation may also rest on runs that weren't added for it."]}}